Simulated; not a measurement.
{"formula": "Sr2In2O5", "space_group": "C2/m", "property": "point defect", "of": {"defect": "N on O's site", "site": ["O", "4i", 0.3497, 0, 0.0836]}, "method": {"name": "HSE06 supercell at one k-point, with the atoms held where r²SCAN left them after a search in PBEsol, and corrected for its size", "program": "VASP 6.6.1, with our DFT code for the band gap and the permittivities, and pydefect 0.10.1 for the correction"}, "notes": ["Charges from +1 to −1 were calculated, in a supercell of 72 atoms whose images lie 10.6 Å apart. There, at one mean-value k-point, away from Γ, VASP relaxed twelve defect structures with PBEsol, and then, with r²SCAN, the best at each charge that the defect held. A relaxation stops, often at its first step in the second functional, once it is predicted to gain under 4 meV more in the first or 8 meV in the second, and that gain is counted. One that runs out of steps may have up to 50 meV left. The size correction (after Kumagai and Oba) uses a static permittivity of 10.8 to 18.6 by axis. Of three sites it is on the one that is lowest at a charge of −1, by 0.34 and 0.84 eV in PBEsol. Its other charges were started only there, and on another site its levels may differ.", "Each charge's spin was chosen at a k-point that splits degenerate levels, and in PBEsol unless another came close there, so a higher one may be the true one. Only the nearest neighbours are listed, so longer bonds may be left out.", "The remaining notes are on the crystal's structure and ground state.", "The gap of an oxide of Zn, Cd, In or tetravalent Sn in r²SCAN is often half the real one."], "caution": "Some of these results are doubtful; see the notes after them.", "values": {"host_band_gap_eV": 3.03, "stable_charges": [1, 0, -1], "transition_levels": [{"charges": "+1/0", "above_valence_band_eV": 0.42, "below_conduction_band_eV": 2.61}, {"charges": "0/-1", "above_valence_band_eV": 1.61, "below_conduction_band_eV": 1.42}]}, "structure": {"cell": {"a": 11.621, "b": 4.124, "c": 6.694, "beta": 123.84}, "sites": [["Sr", "4i", 0.3756, 0, 0.7252], ["In", "4i", 0.1117, 0, 0.8079], ["O", "2a", 0, 0, 0], ["O", "4i", 0.122, 0, 0.4998], ["O", "4i", 0.3497, 0, 0.0836]], "relaxed_in": "r²SCAN", "starting_structure": "a calculated one from the Alexandria database"}, "ground_state": {"method": "r²SCAN", "program": "our DFT code", "energy_above_hull_meV_per_atom": 87, "magnetic_order": "none"}, "notes_on_the_results": {"notes": ["VASP then ran HSE06 on three of the defect's structures and on the perfect cell, with the atoms held. Those are the states that were stable in r²SCAN or might become so, and the hybrid hasn't tested any other charge. The valence-band top is the perfect cell's highest level, moved by r²SCAN's step from its k-point to the true top, and the gap of 3.0 eV is HSE06's by our DFT code.", "As the Fermi level rises through the gap, the defect's charge goes from +1 to 0, then −1. (+1/0) lies 0.42 eV above the valence-band top and 2.61 eV below the conduction-band bottom. (0/−1) lies 1.61 eV above the valence-band top and 1.42 eV below the conduction-band bottom.", "Counting from the valence-band top, the study from r²SCAN's energies, in the same gap, has (+1/0) at 0.73 eV; (0/−1) at 1.67 eV.", "At a charge of −1, it has 3 In at 2.11 to 2.20 Å and 2 Sr at 2.57 to 2.70 Å, where O had 3 In at 2.15 to 2.32 Å and 2 Sr at 2.58 to 2.70 Å. At a charge of 0, with one unpaired electron and 82% of the atoms' spin on one N, it has 3 In at 2.17 to 2.32 Å and 2 Sr at 2.73 to 2.76 Å, where O had 3 In at 2.15 to 2.32 Å and 2 Sr at 2.58 to 2.70 Å. At a charge of +1, with two unpaired electrons and 55% of the atoms' spin on one N, it has 3 In at 2.21 to 2.36 Å and 2 Sr at 2.70 to 2.75 Å, where O had 3 In at 2.15 to 2.32 Å and 2 Sr at 2.58 to 2.70 Å.", "HSE06 often makes so wide a gap too narrow, by a few tenths of an eV or, in the widest, by over 2 eV, so levels may lie further from one edge or both than is given, and one just inside the true gap may be missed.", "The remaining notes are on the crystal's structure and ground state.", "Another structure of this formula, a measured one (COD 2002271) in space group Ima2, lies 41 meV per atom below the crystal."], "on_the_method": {"known_error": "Only two deep acceptors' levels were checked, which were 0.06 and 0.13 eV deeper than measured."}}, "run_times": {"this_property": ["Our DFT code, r²SCAN single point (9 atoms, 72 k-points): 4 s on 4 vCPUs (AMD EPYC).", "Our DFT code, HSE06 single point with band energies (9 atoms, 72 k-points, bands at 3 k-points): 80 s on 16 vCPUs (Intel Xeon).", "Our DFT code, r²SCAN single point with band energies (9 atoms, 135 k-points, bands at 4 k-points): 4 s on 4 vCPUs (AMD EPYC).", "Our DFT code, r²SCAN DFPT Γ-point phonons, permittivity and Born charges with their ground state (9 atoms, 120 k-points, further k-points of its own for the field's response): 32 s on 16 vCPUs (AMD EPYC).", "pydefect, finite-size charge corrections, 14 runs: 2 to 3 s each on 4 vCPUs (AMD EPYC), summing to 31 s.", "Its runs, timed or not, include those on the perfect crystal, and the semilocal search for the defect's structures."]}}